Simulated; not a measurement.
{"formula": "SnHPO4", "space_group": "P2_1/c", "property": "infrared spectrum", "method": {"name": "r²SCAN+rVV10, from the harmonic vibrations at Γ and the Born charges, with the response to a field in r²SCAN", "program": "dft", "known_error": "In our tests of r²SCAN on 200 measured infrared and Raman lines of 41 crystals, half of the frequencies were within 1.6% and nine in ten within 7%, soft ones worst, but no intensity was compared with a measurement."}, "notes": ["By symmetry, the optical modes are 21Ag + 21Bg, seen in Raman spectra alone; and 20Au + 19Bu, seen in infrared spectra alone.", "Only a few kinds of bond are examined in naming a mode's motion, so it may also stretch others.", "The lines are at their harmonic, transverse frequencies. Stability away from Γ wasn't calculated. Intensities are areas, averaged over directions and for a mole of the formula as it's written. A relative one has the largest as 100, and is null where symmetry forbids the line. Brackets give the direction of the field that is absorbed. Only the main shares of the kinetic energy are given.", "The values leave out spin–orbit coupling.", "The remaining notes are on the crystal's structure and ground state.", "The gap in r²SCAN+rVV10 is typically 20 to 30% too narrow, by our tests."], "caution": "Some of these results are doubtful; see the notes after them.", "values": {"infrared_active_lines": 39, "strongest_line_cm-1": 2833, "its_intensity_km_per_mol": 4072, "total_intensity_km_per_mol": 9587, "highest_polar_longitudinal_frequency_cm-1": 2967, "lines": [{"frequency_cm-1": 20, "symmetry": "Ag", "relative_intensity": null, "raman_active": true, "kinetic_energy": "Sn 80%"}, {"frequency_cm-1": 36, "symmetry": "Ag", "relative_intensity": null, "raman_active": true, "kinetic_energy": "Sn 62%, O 25%"}, {"frequency_cm-1": 62, "symmetry": "Ag", "relative_intensity": null, "raman_active": true, "kinetic_energy": "O 53%, Sn 29%, P 17%", "motion": "stretches Sn–O"}, {"frequency_cm-1": 62, "symmetry": "Bu (⊥ b)", "relative_intensity": 6, "raman_active": false, "kinetic_energy": "Sn 50%, O 39%", "motion": "stretches Sn–O"}, {"frequency_cm-1": 64, "symmetry": "Au (∥ b)", "relative_intensity": 0, "raman_active": false, "kinetic_energy": "Sn 92%"}, {"frequency_cm-1": 67, "symmetry": "Bg", "relative_intensity": null, "raman_active": true, "kinetic_energy": "Sn 93%"}, {"frequency_cm-1": 82, "symmetry": "Bg", "relative_intensity": null, "raman_active": true, "kinetic_energy": "Sn 65%, O 23%"}, {"frequency_cm-1": 102, "symmetry": "Au (∥ b)", "relative_intensity": 0, "raman_active": false, "kinetic_energy": "Sn 92%"}, {"frequency_cm-1": 106, "symmetry": "Bg", "relative_intensity": null, "raman_active": true, "kinetic_energy": "Sn 94%"}, {"frequency_cm-1": 115, "symmetry": "Bu (⊥ b)", "relative_intensity": 1, "raman_active": false, "kinetic_energy": "O 64%, Sn 29%"}, {"frequency_cm-1": 119, "symmetry": "Ag", "relative_intensity": null, "raman_active": true, "kinetic_energy": "O 61%, Sn 27%"}, {"frequency_cm-1": 127, "symmetry": "Bu (⊥ b)", "relative_intensity": 0, "raman_active": false, "kinetic_energy": "O 48%, Sn 37%"}, {"frequency_cm-1": 129, "symmetry": "Au (∥ b)", "relative_intensity": 0, "raman_active": false, "kinetic_energy": "O 76%, P 18%", "motion": "shifts HPO₄ groups"}, {"frequency_cm-1": 142, "symmetry": "Bg", "relative_intensity": null, "raman_active": true, "kinetic_energy": "O 90%", "motion": "turns HPO₄ groups"}, {"frequency_cm-1": 149, "symmetry": "Bu (⊥ b)", "relative_intensity": 2, "raman_active": false, "kinetic_energy": "O 73%, Sn 23%", "motion": "turns HPO₄ groups"}, {"frequency_cm-1": 150, "symmetry": "Au (∥ b)", "relative_intensity": 0, "raman_active": false, "kinetic_energy": "O 81%"}, {"frequency_cm-1": 151, "symmetry": "Ag", "relative_intensity": null, "raman_active": true, "kinetic_energy": "O 60%, Sn 35%"}, {"frequency_cm-1": 156, "symmetry": "Ag", "relative_intensity": null, "raman_active": true, "kinetic_energy": "O 79%", "motion": "turns HPO₄ groups"}, {"frequency_cm-1": 160, "symmetry": "Au (∥ b)", "relative_intensity": 0, "raman_active": false, "kinetic_energy": "O 79%, P 19%", "motion": "shifts HPO₄ groups"}, {"frequency_cm-1": 162, "symmetry": "Bg", "relative_intensity": null, "raman_active": true, "kinetic_energy": "O 72%, P 26%", "motion": "shifts HPO₄ groups"}, {"frequency_cm-1": 171, "symmetry": "Bu (⊥ b)", "relative_intensity": 5, "raman_active": false, "kinetic_energy": "O 73%, Sn 22%", "motion": "stretches Sn–O"}, {"frequency_cm-1": 173, "symmetry": "Ag", "relative_intensity": null, "raman_active": true, "kinetic_energy": "O 64%, Sn 30%", "motion": "stretches Sn–O"}, {"frequency_cm-1": 174, "symmetry": "Bg", "relative_intensity": null, "raman_active": true, "kinetic_energy": "O 68%, Sn 16%", "motion": "shifts HPO₄ groups"}, {"frequency_cm-1": 185, "symmetry": "Au (∥ b)", "relative_intensity": 3, "raman_active": false, "kinetic_energy": "O 56%, Sn 34%"}, {"frequency_cm-1": 190, "symmetry": "Bg", "relative_intensity": null, "raman_active": true, "kinetic_energy": "O 93%", "motion": "turns HPO₄ groups"}, {"frequency_cm-1": 206, "symmetry": "Ag", "relative_intensity": null, "raman_active": true, "kinetic_energy": "O 85%", "motion": "turns HPO₄ groups"}, {"frequency_cm-1": 213, "symmetry": "Bu (⊥ b)", "relative_intensity": 0, "raman_active": false, "kinetic_energy": "O 56%, Sn 23%, P 21%", "motion": "shifts HPO₄ groups"}, {"frequency_cm-1": 213, "symmetry": "Au (∥ b)", "relative_intensity": 0, "raman_active": false, "kinetic_energy": "O 86%", "motion": "turns HPO₄ groups"}, {"frequency_cm-1": 221, "symmetry": "Bg", "relative_intensity": null, "raman_active": true, "kinetic_energy": "O 91%", "motion": "turns HPO₄ groups"}, {"frequency_cm-1": 266, "symmetry": "Ag", "relative_intensity": null, "raman_active": true, "kinetic_energy": "O 60%, P 29%", "motion": "shifts HPO₄ groups"}, {"frequency_cm-1": 277, "symmetry": "Bg", "relative_intensity": null, "raman_active": true, "kinetic_energy": "O 49%, P 29%, Sn 19%", "motion": "shifts HPO₄ groups"}, {"frequency_cm-1": 288, "symmetry": "Au (∥ b)", "relative_intensity": 0, "raman_active": false, "kinetic_energy": "O 82%", "motion": "turns HPO₄ groups"}, {"frequency_cm-1": 300, "symmetry": "Bu (⊥ b)", "relative_intensity": 0, "raman_active": false, "kinetic_energy": "O 92%", "motion": "turns HPO₄ groups"}, {"frequency_cm-1": 390, "symmetry": "Bu (⊥ b)", "relative_intensity": 0, "raman_active": false, "kinetic_energy": "O 99%", "motion": "bends HPO₄ groups"}, {"frequency_cm-1": 395, "symmetry": "Ag", "relative_intensity": null, "raman_active": true, "kinetic_energy": "O 94%", "motion": "bends HPO₄ groups"}, {"frequency_cm-1": 402, "symmetry": "Au (∥ b)", "relative_intensity": 0, "raman_active": false, "kinetic_energy": "O 99%", "motion": "bends HPO₄ groups"}, {"frequency_cm-1": 403, "symmetry": "Bg", "relative_intensity": null, "raman_active": true, "kinetic_energy": "O 96%", "motion": "bends HPO₄ groups"}, {"frequency_cm-1": 436, "symmetry": "Ag", "relative_intensity": null, "raman_active": true, "kinetic_energy": "O 96%", "motion": "bends HPO₄ groups"}, {"frequency_cm-1": 441, "symmetry": "Bu (⊥ b)", "relative_intensity": 1, "raman_active": false, "kinetic_energy": "O 97%", "motion": "bends HPO₄ groups"}, {"frequency_cm-1": 459, "symmetry": "Bg", "relative_intensity": null, "raman_active": true, "kinetic_energy": "O 82%", "motion": "bends HPO₄ groups"}, {"frequency_cm-1": 473, "symmetry": "Au (∥ b)", "relative_intensity": 0, "raman_active": false, "kinetic_energy": "O 89%", "motion": "bends HPO₄ groups"}, {"frequency_cm-1": 508, "symmetry": "Ag", "relative_intensity": null, "raman_active": true, "kinetic_energy": "O 78%, P 21%", "motion": "bends HPO₄ groups"}, {"frequency_cm-1": 522, "symmetry": "Bu (⊥ b)", "relative_intensity": 2, "raman_active": false, "kinetic_energy": "O 69%, P 30%", "motion": "bends HPO₄ groups"}, {"frequency_cm-1": 526, "symmetry": "Bg", "relative_intensity": null, "raman_active": true, "kinetic_energy": "O 74%, P 24%", "motion": "bends HPO₄ groups"}, {"frequency_cm-1": 528, "symmetry": "Au (∥ b)", "relative_intensity": 2, "raman_active": false, "kinetic_energy": "O 67%, P 32%", "motion": "bends HPO₄ groups"}, {"frequency_cm-1": 533, "symmetry": "Au (∥ b)", "relative_intensity": 5, "raman_active": false, "kinetic_energy": "O 80%, P 18%", "motion": "bends HPO₄ groups"}, {"frequency_cm-1": 539, "symmetry": "Ag", "relative_intensity": null, "raman_active": true, "kinetic_energy": "O 72%, P 27%", "motion": "bends HPO₄ groups"}, {"frequency_cm-1": 550, "symmetry": "Ag", "relative_intensity": null, "raman_active": true, "kinetic_energy": "O 73%, P 22%", "motion": "bends HPO₄ groups"}, {"frequency_cm-1": 551, "symmetry": "Bu (⊥ b)", "relative_intensity": 3, "raman_active": false, "kinetic_energy": "O 78%, P 21%", "motion": "bends HPO₄ groups"}, {"frequency_cm-1": 555, "symmetry": "Bg", "relative_intensity": null, "raman_active": true, "kinetic_energy": "O 71%, P 26%", "motion": "bends HPO₄ groups"}, {"frequency_cm-1": 562, "symmetry": "Bg", "relative_intensity": null, "raman_active": true, "kinetic_energy": "O 90%", "motion": "bends HPO₄ groups"}, {"frequency_cm-1": 567, "symmetry": "Bu (⊥ b)", "relative_intensity": 3, "raman_active": false, "kinetic_energy": "O 70%, P 26%", "motion": "bends HPO₄ groups"}, {"frequency_cm-1": 578, "symmetry": "Au (∥ b)", "relative_intensity": 0, "raman_active": false, "kinetic_energy": "O 74%, P 23%", "motion": "bends HPO₄ groups"}, {"frequency_cm-1": 859, "symmetry": "Ag", "relative_intensity": null, "raman_active": true, "kinetic_energy": "H 96%", "motion": "bends HPO₄ groups"}, {"frequency_cm-1": 859, "symmetry": "Bg", "relative_intensity": null, "raman_active": true, "kinetic_energy": "H 96%", "motion": "bends HPO₄ groups"}, {"frequency_cm-1": 868, "symmetry": "Au (∥ b)", "relative_intensity": 4, "raman_active": false, "kinetic_energy": "H 92%", "motion": "bends HPO₄ groups"}, {"frequency_cm-1": 879, "symmetry": "Bu (⊥ b)", "relative_intensity": 2, "raman_active": false, "kinetic_energy": "H 94%", "motion": "bends HPO₄ groups"}, {"frequency_cm-1": 902, "symmetry": "Au (∥ b)", "relative_intensity": 0, "raman_active": false, "kinetic_energy": "O 88%", "motion": "stretches P–O"}, {"frequency_cm-1": 913, "symmetry": "Bu (⊥ b)", "relative_intensity": 3, "raman_active": false, "kinetic_energy": "O 86%", "motion": "stretches P–O"}, {"frequency_cm-1": 920, "symmetry": "Bg", "relative_intensity": null, "raman_active": true, "kinetic_energy": "O 89%", "motion": "stretches P–O"}, {"frequency_cm-1": 930, "symmetry": "Ag", "relative_intensity": null, "raman_active": true, "kinetic_energy": "O 85%", "motion": "stretches P–O"}, {"frequency_cm-1": 968, "symmetry": "Au (∥ b)", "relative_intensity": 11, "raman_active": false, "kinetic_energy": "O 59%, P 40%", "motion": "stretches P–O antisymmetrically"}, {"frequency_cm-1": 970, "symmetry": "Bu (⊥ b)", "relative_intensity": 28, "raman_active": false, "kinetic_energy": "O 56%, P 42%", "motion": "stretches P–O antisymmetrically"}, {"frequency_cm-1": 972, "symmetry": "Ag", "relative_intensity": null, "raman_active": true, "kinetic_energy": "O 58%, P 42%", "motion": "stretches P–O antisymmetrically"}, {"frequency_cm-1": 989, "symmetry": "Bg", "relative_intensity": null, "raman_active": true, "kinetic_energy": "O 58%, P 41%", "motion": "stretches P–O"}, {"frequency_cm-1": 991, "symmetry": "Ag", "relative_intensity": null, "raman_active": true, "kinetic_energy": "O 70%, P 30%", "motion": "stretches P–O"}, {"frequency_cm-1": 1001, "symmetry": "Bg", "relative_intensity": null, "raman_active": true, "kinetic_energy": "O 70%, P 30%", "motion": "stretches P–O"}, {"frequency_cm-1": 1022, "symmetry": "Au (∥ b)", "relative_intensity": 4, "raman_active": false, "kinetic_energy": "O 68%, P 29%", "motion": "stretches P–O"}, {"frequency_cm-1": 1022, "symmetry": "Bu (⊥ b)", "relative_intensity": 10, "raman_active": false, "kinetic_energy": "O 66%, P 34%", "motion": "stretches P–O"}, {"frequency_cm-1": 1072, "symmetry": "Ag", "relative_intensity": null, "raman_active": true, "kinetic_energy": "O 57%, P 41%", "motion": "stretches P–O antisymmetrically"}, {"frequency_cm-1": 1092, "symmetry": "Au (∥ b)", "relative_intensity": 7, "raman_active": false, "kinetic_energy": "O 56%, P 43%", "motion": "stretches P–O antisymmetrically"}, {"frequency_cm-1": 1094, "symmetry": "Bu (⊥ b)", "relative_intensity": 16, "raman_active": false, "kinetic_energy": "O 57%, P 42%", "motion": "stretches P–O antisymmetrically"}, {"frequency_cm-1": 1113, "symmetry": "Bg", "relative_intensity": null, "raman_active": true, "kinetic_energy": "O 58%, P 39%", "motion": "stretches P–O antisymmetrically"}, {"frequency_cm-1": 1243, "symmetry": "Bu (⊥ b)", "relative_intensity": 5, "raman_active": false, "kinetic_energy": "H 93%", "motion": "bends HPO₄ groups"}, {"frequency_cm-1": 1243, "symmetry": "Au (∥ b)", "relative_intensity": 0, "raman_active": false, "kinetic_energy": "H 93%", "motion": "bends HPO₄ groups"}, {"frequency_cm-1": 1299, "symmetry": "Ag", "relative_intensity": null, "raman_active": true, "kinetic_energy": "H 91%", "motion": "bends HPO₄ groups"}, {"frequency_cm-1": 1300, "symmetry": "Bg", "relative_intensity": null, "raman_active": true, "kinetic_energy": "H 90%", "motion": "bends HPO₄ groups"}, {"frequency_cm-1": 2765, "symmetry": "Bg", "relative_intensity": null, "raman_active": true, "kinetic_energy": "H 92%", "motion": "stretches O–H"}, {"frequency_cm-1": 2765, "symmetry": "Ag", "relative_intensity": null, "raman_active": true, "kinetic_energy": "H 93%", "motion": "stretches O–H"}, {"frequency_cm-1": 2833, "symmetry": "Au (∥ b)", "relative_intensity": 100, "raman_active": false, "kinetic_energy": "H 93%", "motion": "stretches O–H"}, {"frequency_cm-1": 2957, "symmetry": "Bu (⊥ b)", "relative_intensity": 9, "raman_active": false, "kinetic_energy": "H 94%", "motion": "stretches O–H"}]}, "structure": {"cell": {"a": 4.595, "b": 13.431, "c": 5.753, "beta": 98.37}, "sites": [["Sn", "4e", 0.0609, 0.1552, 0.119], ["H", "4e", 0.4118, 0.0131, 0.7093], ["P", "4e", 0.4184, 0.6506, 0.9251], ["O", "4e", 0.186, 0.7183, 0.7864], ["O", "4e", 0.3127, 0.2135, 0.4658], ["O", "4e", 0.3039, 0.59, 0.1151], ["O", "4e", 0.4878, 0.0805, 0.7699]], "relaxed_in": "r²SCAN+rVV10", "starting_structure": "a measured one from the Crystallography Open Database"}, "ground_state": {"method": "r²SCAN+rVV10", "program": "dft", "energy_above_hull_meV_per_atom": 0, "magnetic_order": "none"}, "notes_on_the_results": {"notes": ["The Born charges, as means over directions and each element's atoms, are 3.16 for Sn, 0.95 for H, 3.72 for P and −1.96 for O. A line's dipole needn't follow from the mean Born charges, since their principal values run from 0.34 to 2.15 for H and from −3.13 to −0.84 for O.", "A proton lies in a short hydrogen bond, which harmonic vibrations describe poorly."]}, "run_times": {"this_property": ["r²SCAN+rVV10 finite-difference Γ-point phonons with their ground state (28 atoms, 30 k-points): 2.7 min on 16 vCPUs (AMD EPYC).", "r²SCAN DFPT permittivity and Born charges with their ground state (28 atoms, 30 k-points, further k-points of its own for the field's response): 31 s on 16 vCPUs (AMD EPYC).", "Together these used 52 vCPU-minutes."]}}